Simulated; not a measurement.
{"formula": "Fe3Pd3Pt2", "space_group": "Pmmm", "property": "relaxed structure and formation energy", "method": {"name": "r²SCAN", "program": "dft", "known_error": "On magnetic metals in our tests, it missed measured formation enthalpies by 0.08 eV per atom and volumes by 2% on average. Its competing phases and elements may have used any of our builds. Put on one zero, their energies agreed within 0.13 meV per atom in nine of ten, but about one magnetic run in fifty ended in another state."}, "notes": ["A learned potential took the relaxation's first steps, and DFT finished it. No distortion of lower symmetry was looked for, except any that an order of spins or orbitals brings, so the crystal may be unstable against one.", "The values with spin–orbit coupling rest on a further run, with no atom moved and the spins started along c. All the others leave it out.", "The hull is built from a list of measured and predicted phases of these elements, in the same method. Most of those were relaxed by a learned potential and then loosely by DFT, which in a few left the potential's cell as it was.", "In our tests the cohesive energies of 22 transition metals missed by 0.4 eV per atom on average, and a compound carries its elements' errors in proportion.", "The states at the Fermi level are averaged over about 0.1 eV.", "A label such as Fe1 counts that element's sites, in the structure's order.", "The formation energy is relative to ferromagnetic bcc Fe, fcc Pd (ferromagnetic in r²SCAN, unlike the real metal; the moments lower that metal by about 10 meV per Pd atom) and fcc Pt.", "Our list of phases has no other structure of this formula, so none was compared.", "r²SCAN puts the magnetic metals Cr, Fe and Co too low in energy beside many of their compounds, so one that has been made can seem unstable, most of all where that element is among its competing phases. In our tests, the formation energies of CoSb, Co₂P, Zr₂Co, HfCo₂, FeGe, FeSi and Cr₃Si lay about 0.1 to 0.2 eV per atom above measured ones, but those of Pt's alloys with Cr or Fe (CrPt₃, FePt, FePt₃ and Fe₃Pt) lay about as far below.", "r²SCAN can give a metal moments that are too large, or that the real one lacks, and can choose the wrong order."], "structure": {"cell": {"a": 3.846, "b": 3.889, "c": 7.572}, "sites": [["Fe", "1a", 0, 0, 0], ["Fe", "1c", 0, 0, 0.5], ["Fe", "1f", 0.5, 0.5, 0], ["Pd", "1h", 0.5, 0.5, 0.5], ["Pd", "2r", 0, 0.5, 0.2423], ["Pt", "2s", 0.5, 0, 0.2412]], "relaxed_in": "r²SCAN", "before_relaxation": {"source": "a calculated one from the Alexandria database", "space_group": "Pmmm", "cell": {"a": 3.875, "b": 3.899, "c": 7.641}, "sites": [["Fe", "1a", 0, 0, 0], ["Fe", "1c", 0, 0, 0.5], ["Fe", "1f", 0.5, 0.5, 0], ["Pd", "1h", 0.5, 0.5, 0.5], ["Pd", "2r", 0, 0.5, 0.2417], ["Pt", "2s", 0.5, 0, 0.2392]]}}, "values": {"formation_energy_eV_per_atom": -0.234, "energy_above_hull_meV_per_atom": 16, "cohesive_energy_eV_per_atom": 4.94, "band_gap_eV": 0.0, "states_at_fermi_level_per_eV_per_atom": 0.53, "unenhanced_sommerfeld_coefficient_mJ_per_K2_per_mol_of_atoms": 1.24, "density_g_per_cm3": 12.86, "volume_Å3_per_atom": 14.16, "magnetic_order": "ferromagnetic", "kind_of_order_is_decided_in_this_method": true, "net_moment_μB_per_formula_unit": 11.68, "formation_energy_with_spin_orbit_eV_per_atom": -0.225, "band_gap_with_spin_orbit_eV": 0.0, "states_at_fermi_level_with_spin_orbit_per_eV_per_atom": 0.56, "dimensions_of_bonding": 3, "is_polar": false, "nearest_neighbours_Å": {"Fe–Pt": 2.65, "Fe–Pd": 2.66}, "neighbours": {"Fe1": "4 Pt at 2.65 Å, 4 Pd at 2.67 Å and 4 Fe at 2.73 Å [cuboctahedron]", "Fe2": "8 Pd (4 at 2.73 and 4 at 2.75 Å) and 4 Pt at 2.75 Å [cuboctahedron]", "Fe3": "4 Pd at 2.66 Å, 4 Pt at 2.67 Å and 4 Fe at 2.73 Å [cuboctahedron]", "Pd1": "4 Fe at 2.73 Å, 4 Pd at 2.74 Å and 4 Pt at 2.76 Å [cuboctahedron]", "Pd2": "6 Fe (2 at 2.66, 2 at 2.67 and 2 at 2.75 Å), 4 Pt at 2.73 Å and 2 Pd at 2.74 Å [cuboctahedron]", "Pt": "6 Fe (2 at 2.65, 2 at 2.67 and 2 at 2.75 Å) and 6 Pd (4 at 2.73 and 2 at 2.76 Å) [cuboctahedron]"}, "shortest_distances_of_other_pairs_Å": {"Pt–Pt": 3.65}, "lowest_mixture_of_other_formulas": [{"formula": "FePt", "space_group": "P4/mmm", "share_of_atoms": 0.5, "formation_energy_eV_per_atom": -0.341, "structure_is_from": "the Materials Project"}, {"formula": "Fe2Pd7", "space_group": "Fmmm", "share_of_atoms": 0.375, "formation_energy_eV_per_atom": -0.157, "structure_is_by_analogy": true}, {"formula": "FePd2", "space_group": "I4/mmm", "share_of_atoms": 0.125, "formation_energy_eV_per_atom": -0.161, "structure_is_from": "Alexandria"}], "energy_above_that_mixture_meV_per_atom": 16}, "run_times": {"relaxation_and_ground_state": ["The learned potential PET-OMat, first guess at the structure, which DFT may not use (8 atoms): 7 s on 4 vCPUs (AMD EPYC).", "r²SCAN single point, 11 runs (8 atoms): from 11 s (392 k-points, light settings) to 24 s (384 k-points, spin-polarised, light settings) on 4 vCPUs (AMD EPYC), summing to 3.4 min.", "r²SCAN single point, 14 runs (spin-polarised): from 13 s (16 atoms, 196 k-points, light settings) to 33 s (16 atoms, 392 k-points) on 16 vCPUs (AMD EPYC), summing to 4.8 min.", "r²SCAN relaxation, 5 runs (spin-polarised): from 14 s (8 atoms, 336 k-points, 6 steps) to 32 s (16 atoms, 196 k-points, 5 steps) on 16 vCPUs (AMD EPYC), summing to 1.7 min.", "r²SCAN single point with band energies (8 atoms, 800 k-points, bands at 304 k-points, spin-polarised): 21 s on 16 vCPUs (AMD EPYC).", "r²SCAN single point with density of states (8 atoms, 160 k-points, 1,280-point k-mesh for the density of states, spin-polarised): 16 s on 16 vCPUs (AMD EPYC).", "r²SCAN+SOC single point with density of states (8 atoms, 160 k-points, 1,280-point k-mesh for the density of states): 34 s on 16 vCPUs (AMD EPYC).", "Together these used 2.3 vCPU-hours."]}}